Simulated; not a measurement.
{"formula": "Na3NpBr6", "space_group": "P2_1/c", "property": "Bader charges", "method": {"name": "r²SCAN+U (U = 1 eV on Np), with Bader's analysis of the density", "program": "our DFT code", "known_error": "In our tests on over 100 crystals, our DFT code's and VASP's mean charges of an element differed by 0.01 e in the median, and by about 0.3 e at most, in perchlorates, where our DFT code's match a calculation with all the electrons."}, "notes": ["A Bader charge is not an oxidation state: in a salt it's usually smaller, and in an alloy it also counts how the atoms share the space.", "Our own script averages the atoms' charges, and gives any maximum of the density on a bond between two like atoms of a non-metal or metalloid to those atoms.", "The values leave out spin–orbit coupling.", "The remaining notes are on the crystal's structure and ground state.", "The ground state's moments on neptunium are the spins alone, without the orbital moments that spin–orbit coupling brings. The real moments on neptunium, and their order, may be quite different, or they may vanish.", "With spin–orbit coupling a gap in r²SCAN+U is usually too narrow, so it needn't be nearer the real one than the gap without.", "r²SCAN+U can choose the wrong magnetic order, or give one to a crystal that really has none."], "caution": "The crystal's structure or ground state is in some doubt; see the notes after the results.", "structure": {"cell": {"a": 7.229, "b": 7.767, "c": 12.974, "beta": 122.01}, "sites": [["Na", "2a", 0, 0, 0], ["Na", "4e", 0.2024, 0.0894, 0.7383], ["Np", "2d", 0.5, 0, 0.5], ["Br", "4e", 0.101, 0.1813, 0.428], ["Br", "4e", 0.2441, 0.6854, 0.4163], ["Br", "4e", 0.4043, 0.0667, 0.2547]], "relaxed_in": "r²SCAN+U (U = 1 eV on Np)", "starting_structure": "a calculated one from the Alexandria database"}, "values": {"mean_charges_e": {"Na": 0.89, "Np": 2.0, "Br": -0.78}, "mean_basin_volumes_Å3": {"Na": 10.5, "Np": 22.0, "Br": 42.6}}, "ground_state": {"method": "r²SCAN+U", "program": "our DFT code", "energy_above_hull_meV_per_atom": 33, "magnetic_order": "ferromagnetic", "kind_of_order_is_decided_in_this_method": false}, "notes_on_the_results": {"notes": ["The remaining notes are on the crystal's structure and ground state.", "The magnetic order is undecided, since the lowest states are too close to rank with confidence. The spins lie 7.2 Å or more apart and hardly couple, so they would be paramagnetic at all but the lowest temperatures."]}, "run_times": {"this_property": ["Our DFT code, r²SCAN+U single point with Bader charges (20 atoms, 72 k-points, spin-polarised): 82 s on 16 vCPUs (Intel Xeon)."]}}